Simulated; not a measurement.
{"formula": "TiNiSi", "space_group": "Pnma", "property": "dilute substitutional solute", "of": {"solute": "As"}, "method": {"name": "r²SCAN supercell, relaxed in a fixed cell and corrected for its strain", "program": "dft", "known_error": "In pure non-magnetic metals, plain r²SCAN missed 22 measured heats of solution by 0.13 eV on average and up to 0.5, 32 changes of volume by 0.6 Å³ and up to 3.8, with transition metals' the worst, and 18 bindings with a vacancy by 0.07 eV and up to 0.2, and all three heats at saturation were 0.3 to 0.7 eV too high; no compound was checked."}, "notes": ["One atom of As took the place of one of Si or Ni or Ti in a supercell of 48 atoms that repeats every 9.3 Å, and the atoms were relaxed in the fixed cell. Each of three unlike sites was calculated."], "caution": "The crystal's structure or ground state is in some doubt; see the notes after the results.", "values": {"replaces": "Si", "heat_of_solution_from_its_element_eV": -1.84, "chemical_potential_of_the_replaced_atom_for_that_heat_from_its_element_eV": -1.8, "heat_of_solution_at_saturation_eV": -0.11, "change_of_volume_Å3_per_solute_atom": 1.9}, "structure": {"cell": {"a": 6.128, "b": 3.642, "c": 6.967}, "sites": [["Ti", "4c", 0.0218, 0.25, 0.1814], ["Ni", "4c", 0.1401, 0.25, 0.5603], ["Si", "4c", 0.2667, 0.25, 0.8787]], "relaxed_in": "r²SCAN", "starting_structure": "a measured one from the Crystallography Open Database"}, "ground_state": {"method": "r²SCAN", "program": "dft", "energy_above_hull_meV_per_atom": 0, "magnetic_order": "none"}, "notes_on_the_results": {"notes": ["Its heat of solution on Si is −1.84 eV, counted from black As (space group Cmce, not its usual form), so dissolving it gives off heat. That is for the growth of the host that favours the solute most, with a chemical potential, counted from the element at 0 K, of −1.80 eV for Si, in equilibrium with solid TiNi from the Materials Project. The heat would be 1.37 eV on Ni and 2.39 eV on Ti, in the growth that favours each. So those differences needn't be site preferences. The As prefers the site of Si to that of Ni by 3.62 eV where the host is grown poorest in Si, the site of Si to that of Ni by 1.53 eV where it is poorest in Ni, and the site of Si to that of Ni by 1.72 eV where it is poorest in Ti. At saturation the heat on Si is −0.11 eV, with chemical potentials, counted from the elements at 0 K, of −1.25 eV for As and −1.33 eV for Si, in equilibrium with solid Ti₆Ni₁₆Si₇ from the Materials Project, solid TiAs from the Materials Project and solid Ti₃As₂ (structure by analogy). That heat depends on how stable solid Ti₃As₂ really is, for which only a predicted structure was used. With little or no cost even then, it may dissolve far beyond the dilute limit, or form a compound that isn't listed.", "With the As on Si, relaxing moves the nearest atoms: 4 Ni by 0.04 Å outwards; 5 Ti by 0.02 Å outwards on average. The As ends 0.04 Å off the site, and as nearest neighbours has 4 Ni at 2.34 to 2.40 Å and 5 Ti at 2.59 to 2.64 Å. By the cell's stress and the host's bulk modulus, each atom of As would swell the crystal by 1.9 Å³, or 15% of a mean atom's volume. This state has no moments, and no run started with one on the solute.", "On Ni the As would change the volume by +6.4 Å³, and has 4 Si at 2.40 to 2.65 Å, 6 Ti at 2.60 to 3.06 Å and 2 Ni at 3.06 Å. On Ti it would change the volume by +5.2 Å³, and has 5 Si at 2.43 to 2.91 Å, 6 Ni at 2.57 to 3.26 Å and 2 Ti at 2.78 Å.", "No site between the atoms was calculated. Each cell was relaxed again after the As had been pushed 0.3 Å off its place, so that no symmetry could hold it. That gained no more than 0.02 eV. A lower form may still have been missed. Zero-point motion and the entropy of vibrations are left out.", "The remaining notes are on the crystal's structure and ground state.", "Learned potentials relaxed some other structures of this formula and put them higher, and DFT didn't calculate them, so one may still be lower."]}, "run_times": {"this_property": ["Choice of a supercell: 2 s on 16 vCPUs (Intel Xeon).", "r²SCAN single point (12 atoms, 980 k-points): 22 s on 4 vCPUs (AMD EPYC).", "r²SCAN single point, 8 runs: from 10 s (12 atoms, 980 k-points) to 2.5 min (48 atoms, 245 k-points) on 16 vCPUs (AMD EPYC), summing to 9.3 min.", "r²SCAN relaxation in a fixed cell, 9 runs (48 atoms, 3×3×3 k-mesh): from 26 s (4 steps) to 62 s (6 steps) on 16 vCPUs (AMD EPYC), summing to 5.9 min.", "Together these used 4.1 vCPU-hours.", "Its runs, timed or not, include those on the perfect crystal, but not any shared ones behind its elements' energies and its competing phases."]}}